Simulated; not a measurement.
{"formula": "NbVMnNi9", "space_group": "R3m", "property": "electric field gradients and quadrupole couplings", "method": {"name": "r²SCAN", "program": "our DFT code", "known_error": "In our tests on 74 crystals, none a known magnet or with a U, 83 quadrupole couplings lay typically 10% from the measured ones, but small ones can be far off, and in four salts with nearly degenerate d orbitals Fe's Mössbauer splittings were mostly 1.6 to 3 times too large."}, "notes": ["The gradients are for atoms at rest. Vzz is the tensor's principal value of largest size. A coupling is the size of eQVzz/h, for the isotope's tabulated quadrupole moment Q (Stone, IAEA, INDC(NDS)-0833, 2021). A site's number counts its element's sites in the structure's order.", "The gradients are those of the magnetic state, whose order, uneven filling of the orbitals or slight distortion can give a site a gradient or an asymmetry that the structure's symmetry forbids. Where it makes a site's atoms differ, the largest is given. An NQR line leaves out the hyperfine field of that order, which would split it.", "The remaining notes are on the crystal's structure and ground state.", "r²SCAN can give a metal moments that are too large, or that the real one lacks, and can choose the wrong order."], "caution": "Some of these results are doubtful; see the notes after them.", "values": {"sites": {"Nb": {"Vzz_1e21_V_per_m2": -3.1, "asymmetry": 0.0, "Vzz_axis": "along c", "isotope": "93Nb", "quadrupole_coupling_size_MHz": 24.0, "highest_NQR_line_MHz": 3.99}, "V": {"Vzz_1e21_V_per_m2": -1.83, "asymmetry": 0.0, "isotope": "51V", "quadrupole_coupling_size_MHz": 2.3, "highest_NQR_line_MHz": 0.494}, "Mn": {"Vzz_1e21_V_per_m2": 0.12, "asymmetry": 0.0, "isotope": "55Mn", "quadrupole_coupling_size_MHz": 0.954, "highest_NQR_line_MHz": 0.286}, "Ni1": {"Vzz_1e21_V_per_m2": -1.87, "asymmetry": 0.47, "isotope": "61Ni", "quadrupole_coupling_size_MHz": 7.33, "highest_NQR_line_MHz": 3.8}, "Ni2": {"Vzz_1e21_V_per_m2": 3.65, "asymmetry": 0.8, "isotope": "61Ni", "quadrupole_coupling_size_MHz": 14.3, "highest_NQR_line_MHz": 7.87}, "Ni3": {"Vzz_1e21_V_per_m2": 3.86, "asymmetry": 0.79, "isotope": "61Ni", "quadrupole_coupling_size_MHz": 15.1, "highest_NQR_line_MHz": 8.3}}}, "structure": {"cell": {"a": 5.051, "c": 18.533}, "sites": [["Nb", "3a", 0, 0, 0], ["V", "3a", 0, 0, 0.2194], ["Mn", "3a", 0, 0, 0.4369], ["Ni", "9b", 0.1619, 0.8381, 0.7772], ["Ni", "9b", 0.166, 0.834, 0.5524], ["Ni", "9b", 0.1713, 0.8287, 0.3275]], "relaxed_in": "r²SCAN", "starting_structure": "a calculated one, made by putting other elements into a structure from the Materials Project or the Crystallography Open Database and relaxing it with the learned potential PET-OMat"}, "ground_state": {"method": "r²SCAN", "program": "our DFT code", "energy_above_hull_meV_per_atom": 32, "magnetic_order": "ferromagnetic"}, "notes_on_the_results": {"notes": ["By Löwdin's projections, Nb's d orbitals hold 4.51 electrons, and dxy + dx²−y² − (dxz + dyz)/2 − dz² is −0.06, with z along the axis of Vzz. These counts move charge from anions to cations, so they compare only between sites with like neighbours, and to about 0.03 electron. A positive imbalance makes Vzz more positive, but uneven p orbitals, which aren't counted, often outweigh it.", "The gradient at Ni1, Ni2 and Ni3 is less sure than the known error says. In our repeats of gradients over 0.3 × 10²¹ V/m² that passed our other checks, our DFT code's and VASP's sizes differed by over a quarter at 17 of 48 sites of Ni and 12 of 44 of Ir, against 4% of all others.", "At V, Mn, Ni1, Ni2 and Ni3, a coarser mesh of k-points may change the gradient by up to a quarter, or by 0.04 × 10²¹ V/m² where it is small."]}, "run_times": {"this_property": ["Our DFT code, r²SCAN single point with electric field gradients, 2 runs (12 atoms, spin-polarised): 55 s (700 k-points) and 1.7 min (1,600 k-points) on 16 vCPUs (AMD EPYC).", "Our DFT code, r²SCAN single point (12 atoms, 800 k-points, spin-polarised): 71 s on 16 vCPUs (AMD EPYC).", "Together these used 61 vCPU-minutes."]}}